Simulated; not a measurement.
{"material": "Au(001) on SnO₂(101) (rutile structure)", "family": "metal films on oxides and halides", "design": {"metal": "Au(001)", "substrate": "SnO2(101)"}, "interface": "Au(001) on SnO₂(101) (rutile structure)", "metal_structure": "fcc", "model": "A clean film on a clean face, at 0 K. It is strained to a common cell with at least six of its atoms to a layer, and never to a smaller one or a multiple of that, even where the two lattices match, so it usually meets the face at many different sites. The work of adhesion is the work to part them, or twice the metal's surface energy if that is less. The contact angle follows from it by the Young–Dupré equation.", "method": "r²SCAN+rVV10 with PAW at 450 eV, in the DFT code. The learned potential PET-MAD searched for the face's reconstruction and the film's placing, and DFT relaxed the lowest that it found, with the ceramic's lower half held and the film's outer layers rigid. There is no dipole correction. Each material's crystal and surface energy, and an insulator's band edges, were calculated once beforehand, and aren't among this design's timed runs.", "check_against_measurements": {"summary": "The work of adhesion was compared with published wetting, mostly read at second hand (Harding 1970, Ogino 1973, Li 1992, Gladkikh 2015, and others). Nearly all is of liquid drops, whose works were divided by 0.78, the median ratio of the liquids' measured tensions to the calculated surface energies. On 46 pairs, changes were 0.73 J/m² off, against 0.84 for predicting none, but changes of substrate alone were no better than predicting none, and Fe, Co and Ni on silica came out about 1 J/m² too low. So the least change is supported only for a change of metal. A single contact angle, fitted to all pairs, does better, at 0.60. Pairs that reacted in the laboratory were left out, though some are allowed here, such as Ti on MgO. The angle was not scored, and the height and the barrier are unchecked. Three pairs that were found later, on Y₂O₃ and BaTiO₃, were missed by 0.4 to 0.6 J/m², and leave those figures nearly as they are. Only 16 of the listed crystals were compared, so the rest are unchecked, as are films of Sb, Bi and compounds.", "properties": {"work of adhesion": {"bar": "missed, with an error in a change of 0.73 J/m² where at most 0.45 was allowed, and 73% of signs right where 80% were needed", "least_change_taken_as_resolved": "0.8 J/m²"}}, "failed": {"a work of adhesion's change between two substrates": "an error in a change of 0.68 J/m², against a bar of 0.45 and 0.60 for predicting no change"}}, "warnings": ["A barrier below about 1 eV may be no barrier at all, since r²SCAN's Fermi level stops near its own conduction edge, which lies up to 0.8 eV below HSE06's."], "work_of_adhesion_J_per_m2": 1.22, "work_to_part_J_per_m2": 1.22, "work_to_part_before_sides_relax_J_per_m2": 1.59, "work_to_part_by_PET_MAD_J_per_m2": 0.63, "given_back_as_sides_relax_J_per_m2": {"film": 0.11, "ceramic": 0.27}, "contact_angle_degrees": 97, "metal_surface_energy_J_per_m2": 1.39, "ceramic_surface_energy_mean_of_both_faces_J_per_m2": 1.94, "first_layer_above_highest_ceramic_atom_angstrom": 1.94, "first_layer_to_nearest_ceramic_atom": {"Au–O": {"least_angstrom": 2.24, "mean_angstrom": 2.5, "film_atoms": 10, "film_atoms_near_the_least": 7, "near_means_within_angstrom": 0.35}, "Au–Sn": {"least_angstrom": 2.75, "mean_angstrom": 3.19, "film_atoms": 10, "film_atoms_near_the_least": 4, "near_means_within_angstrom": 0.35}}, "in_the_top_angstrom_of_a_cell_of_the_bare_face": "2 O and 2 Sn", "area_angstrom2": 81.5, "film_principal_strains": [-0.0131, -0.0178], "angle_as_laid_between_film_shortest_in_plane_bond_and_face_shortest_repeat_degrees": 0.0, "k_mesh": [5, 2, 1], "electron_barrier_with_HSE06_edges_eV": 0.14, "ceramic_HSE06_gap_on_its_mesh_eV": 2.92, "barrier_range_over_the_middle_atoms_eV": 0.28, "barrier_definition": "The bulk's HSE06 conduction edge, lined up on the electrostatic potential at the slab's middle atoms, less the slab's r²SCAN+rVV10 Fermi level. The range is the span of those atoms' line-ups. That span is between single sites of a thin, relaxed slab, and isn't the mean's error. In 173 test designs the innermost atoms alone moved the mean by at most about 0.25 eV.", "bulk_HSE06_and_r2SCAN_edges_seconds_on_16_CPUs": 33, "structure_relaxed_by_PET_MAD": {"cell_angstrom": [[-5.723, 0.0, 0.0], [0.0, -14.238, 0.0], [0.0, 0.0, 29.064]], "elements": ["O", "O", "O", "O", "O", "O", "Sn", "Sn", "Sn", "Sn", "Sn", "Sn", "O", "O", "O", "O", "O", "O", "O", "O", "O", "O", "O", "O", "Sn", "Sn", "Sn", "Sn", "Sn", "Sn", "O", "O", "O", "O", "O", "O", "O", "O", "O", "O", "O", "O", "Sn", "Sn", "Sn", "Sn", "Sn", "Sn", "O", "O", "O", "O", "O", "O", "O", "O", "O", "O", "O", "O", "Sn", "Sn", "Sn", "Sn", "Sn", "Sn", "O", "O", "O", "O", "O", "O", "Au", "Au", "Au", "Au", "Au", "Au", "Au", "Au", "Au", "Au", "Au", "Au", "Au", "Au", "Au", "Au", "Au", "Au", "Au", "Au", "Au", "Au", "Au", "Au", "Au", "Au", "Au", "Au", "Au", "Au", "Au", "Au", "Au", "Au", "Au", "Au", "Au", "Au", "Au", "Au"], "positions_angstrom": [[-4.739, -6.24, 5.5], [-4.739, -1.494, 5.5], [-4.739, -10.986, 5.5], [-1.878, -5.627, 5.5], [-1.878, -0.881, 5.5], [-1.878, -10.373, 5.5], [-0.64, -6.936, 6.372], [-0.64, -2.191, 6.372], [-0.64, -11.682, 6.372], [-3.501, -9.676, 6.372], [-3.501, -4.93, 6.372], [-3.501, -0.184, 6.372], [-2.35, -8.028, 7.063], [-2.35, -3.282, 7.063], [-2.35, -12.774, 7.063], [-5.211, -8.584, 7.063], [-5.211, -3.838, 7.063], [-5.211, -13.33, 7.063], [-0.832, -6.2, 8.25], [-0.832, -1.454, 8.25], [-0.832, -10.946, 8.25], [-3.694, -5.666, 8.251], [-3.694, -0.92, 8.251], [-3.694, -10.412, 8.251], [-2.504, -7.165, 8.975], [-2.504, -2.419, 8.975], [-2.504, -11.911, 8.975], [-5.366, -9.447, 8.975], [-5.366, -4.701, 8.975], [-5.366, -14.193, 8.975], [-1.295, -8.57, 9.797], [-1.295, -3.824, 9.797], [-1.295, -13.316, 9.797], [-4.156, -8.041, 9.797], [-4.156, -3.295, 9.797], [-4.156, -12.787, 9.797], [-5.436, -5.618, 10.856], [-5.458, -0.88, 10.865], [-5.495, -10.385, 10.844], [-2.573, -6.24, 10.858], [-2.604, -1.492, 10.856], [-2.636, -10.979, 10.85], [-4.255, -7.115, 11.628], [-4.302, -2.359, 11.644], [-4.325, -11.838, 11.642], [-1.463, -9.529, 11.639], [-1.394, -4.746, 11.633], [-1.413, -0.024, 11.648], [-0.242, -8.026, 12.346], [-0.228, -3.277, 12.511], [-0.257, -12.762, 12.487], [-3.102, -8.594, 12.498], [-3.091, -3.845, 12.383], [-3.114, -13.348, 12.37], [-4.426, -6.227, 13.508], [-4.366, -1.561, 13.593], [-4.407, -10.957, 13.544], [-1.551, -5.611, 13.537], [-1.57, -0.952, 13.551], [-1.535, -10.363, 13.561], [-0.437, -7.206, 14.159], [-0.388, -2.452, 14.423], [-0.382, -11.895, 14.371], [-3.249, -9.444, 14.394], [-3.291, -4.668, 14.209], [-3.276, -14.172, 14.192], [-2.089, -7.833, 15.084], [-2.097, -3.35, 15.202], [-2.058, -12.845, 15.106], [-4.941, -8.48, 15.134], [-4.957, -4.078, 15.14], [-4.916, -13.45, 15.071], [-5.254, -19.074, 17.245], [-5.495, -16.072, 17.079], [-5.161, -13.293, 17.318], [-5.864, -10.61, 16.866], [-5.15, -21.956, 17.302], [-8.096, -19.128, 17.293], [-8.36, -16.194, 17.149], [-8.02, -13.368, 17.305], [-8.716, -10.52, 16.923], [-8.021, -21.978, 17.312], [-6.536, -20.492, 19.342], [-6.659, -17.611, 19.326], [-6.61, -14.787, 19.383], [-6.586, -11.924, 19.36], [-6.582, -9.145, 19.345], [-3.701, -20.507, 19.365], [-3.812, -17.636, 19.353], [-3.743, -14.808, 19.322], [-3.719, -11.928, 19.369], [-3.725, -9.138, 19.37], [-5.123, -19.069, 21.514], [-5.123, -16.222, 21.514], [-5.123, -13.374, 21.514], [-5.123, -10.526, 21.514], [-5.123, -21.917, 21.514], [-7.984, -19.069, 21.514], [-7.984, -16.222, 21.514], [-7.984, -13.374, 21.514], [-7.984, -10.526, 21.514], [-7.984, -21.917, 21.514], [-6.553, -20.493, 23.564], [-6.553, -17.646, 23.564], [-6.553, -14.798, 23.564], [-6.553, -11.95, 23.564], [-6.553, -9.103, 23.564], [-3.692, -20.493, 23.564], [-3.692, -17.646, 23.564], [-3.692, -14.798, 23.564], [-3.692, -11.95, 23.564], [-3.692, -9.103, 23.564]]}, "structure_relaxed_by_DFT": {"cell_angstrom": [[-5.723, 0.0, 0.0], [0.0, -14.238, 0.0], [0.0, 0.0, 29.064]], "elements": ["O", "O", "O", "O", "O", "O", "Sn", "Sn", "Sn", "Sn", "Sn", "Sn", "O", "O", "O", "O", "O", "O", "O", "O", "O", "O", "O", "O", "Sn", "Sn", "Sn", "Sn", "Sn", "Sn", "O", "O", "O", "O", "O", "O", "O", "O", "O", "O", "O", "O", "Sn", "Sn", "Sn", "Sn", "Sn", "Sn", "O", "O", "O", "O", "O", "O", "O", "O", "O", "O", "O", "O", "Sn", "Sn", "Sn", "Sn", "Sn", "Sn", "O", "O", "O", "O", "O", "O", "Au", "Au", "Au", "Au", "Au", "Au", "Au", "Au", "Au", "Au", "Au", "Au", "Au", "Au", "Au", "Au", "Au", "Au", "Au", "Au", "Au", "Au", "Au", "Au", "Au", "Au", "Au", "Au", "Au", "Au", "Au", "Au", "Au", "Au", "Au", "Au", "Au", "Au", "Au", "Au"], "positions_angstrom": [[-4.739, -6.24, 5.5], [-4.739, -1.494, 5.5], [-4.739, -10.986, 5.5], [-1.878, -5.627, 5.5], [-1.878, -0.881, 5.5], [-1.878, -10.373, 5.5], [-0.64, -6.936, 6.372], [-0.64, -2.191, 6.372], [-0.64, -11.682, 6.372], [-3.501, -9.676, 6.372], [-3.501, -4.93, 6.372], [-3.501, -0.184, 6.372], [-2.35, -8.028, 7.063], [-2.35, -3.282, 7.063], [-2.35, -12.774, 7.063], [-5.211, -8.584, 7.063], [-5.211, -3.838, 7.063], [-5.211, -13.33, 7.063], [-0.832, -6.2, 8.25], [-0.832, -1.454, 8.25], [-0.832, -10.946, 8.25], [-3.694, -5.666, 8.251], [-3.694, -0.92, 8.251], [-3.694, -10.412, 8.251], [-2.504, -7.165, 8.975], [-2.504, -2.419, 8.975], [-2.504, -11.911, 8.975], [-5.366, -9.447, 8.975], [-5.366, -4.701, 8.975], [-5.366, -14.193, 8.975], [-1.295, -8.57, 9.797], [-1.295, -3.824, 9.797], [-1.295, -13.316, 9.797], [-4.156, -8.041, 9.797], [-4.156, -3.295, 9.797], [-4.156, -12.787, 9.797], [-5.437, -5.627, 10.846], [-5.452, -0.892, 10.844], [-5.479, -10.389, 10.83], [-2.574, -6.231, 10.844], [-2.595, -1.492, 10.843], [-2.619, -10.976, 10.833], [-4.248, -7.112, 11.637], [-4.285, -2.361, 11.653], [-4.302, -11.839, 11.647], [-1.444, -9.531, 11.644], [-1.391, -4.746, 11.644], [-1.403, -0.03, 11.651], [-0.239, -8.023, 12.353], [-0.232, -3.263, 12.478], [-0.245, -12.765, 12.454], [-3.102, -8.607, 12.466], [-3.096, -3.86, 12.403], [-3.104, -13.347, 12.378], [-4.402, -6.247, 13.519], [-4.355, -1.542, 13.564], [-4.392, -10.967, 13.53], [-1.522, -5.611, 13.536], [-1.549, -0.934, 13.538], [-1.52, -10.372, 13.54], [-0.415, -7.204, 14.178], [-0.367, -2.438, 14.399], [-0.371, -11.903, 14.344], [-3.236, -9.455, 14.376], [-3.262, -4.695, 14.247], [-3.255, -14.181, 14.212], [-2.092, -7.851, 15.034], [-2.081, -3.306, 15.173], [-2.05, -12.81, 15.085], [-4.948, -8.539, 15.114], [-4.953, -4.042, 15.092], [-4.914, -13.446, 15.042], [-5.239, -19.079, 17.188], [-5.43, -16.038, 17.039], [-5.094, -13.207, 17.272], [-5.812, -10.531, 16.804], [-5.134, -21.896, 17.241], [-8.085, -19.149, 17.151], [-8.308, -16.159, 17.028], [-7.957, -13.4, 17.258], [-8.653, -10.554, 16.883], [-8.003, -21.971, 17.26], [-6.548, -20.474, 19.263], [-6.659, -17.602, 19.21], [-6.589, -14.781, 19.294], [-6.566, -11.9, 19.259], [-6.582, -9.124, 19.253], [-3.694, -20.48, 19.266], [-3.793, -17.622, 19.22], [-3.728, -14.815, 19.22], [-3.688, -11.928, 19.297], [-3.731, -9.133, 19.267], [-5.132, -19.065, 21.364], [-5.132, -16.218, 21.364], [-5.132, -13.37, 21.364], [-5.132, -10.522, 21.364], [-5.132, -21.913, 21.364], [-7.993, -19.065, 21.364], [-7.993, -16.218, 21.364], [-7.993, -13.37, 21.364], [-7.993, -10.522, 21.364], [-7.993, -21.913, 21.364], [-6.562, -20.489, 23.414], [-6.562, -17.641, 23.414], [-6.562, -14.794, 23.414], [-6.562, -11.946, 23.414], [-6.562, -9.099, 23.414], [-3.701, -20.489, 23.414], [-3.701, -17.641, 23.414], [-3.701, -14.794, 23.414], [-3.701, -11.946, 23.414], [-3.701, -9.099, 23.414]]}, "run_times": ["search of a film's placings with PET-MAD (112 atoms): 89 s on 16 vCPUs (AMD EPYC).", "r²SCAN+rVV10 relaxation of a slab, 5 runs (40 to 112 atoms): 97 to 473 s each on 16 vCPUs (AMD EPYC, Intel Xeon).", "r²SCAN+rVV10 levels of a slab (112 atoms): 379 s on 16 vCPUs (Intel Xeon)."]}